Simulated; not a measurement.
{"material": "amorphous SiO₂/largely crystalline HfO₂ with an oxide layer of 75% Ti and 25% Pm", "family": "dipole layers between amorphous silica and largely crystalline hafnia", "design": {"dopant": "Ti", "codopant": "Pm", "share": 25}, "added_cations_1e14_per_cm2": {"Pm": 1.81, "Ti": 5.44}, "method": "Learned potentials made this structure. NEP89 quenched the two films, and PET-MAD relaxed them, and then, with every mass set to 25 u, melted the middle of the stack at 5000 K, held it at 3200 K for 4.5 ps, cooled it to 1400 K in 9 ps and then to 100 K, and relaxed it. r²SCAN in our DFT code at 500 eV (PAW, Γ point, dipole correction) then relaxed it for up to 12 steps, towards 0.12 eV/Å. Atoms tagged 0 stayed where the potentials put them, and those tagged 2 moved as one body. The undoped stacks' and crystalline oxides' values were calculated beforehand in our DFT code, with the same PAW files. A threshold shift is the vacuum step of a blank, which is the same stack with a layer of HfO₂, less this stack's. The learned potential is poor for open 4f shells, so it melted La in place of Pm, and only the DFT relaxation tells the two apart. There Pm is trivalent, with its 4f electrons held in the core, so their levels are left out of the gap.", "check_against_measurements": "This method missed its check: for six elements, differences between mean shifts were 0.32 V off, where 0.25 was allowed and predicting no change gives 0.44. That supports a large change's direction, and not its size. The other quantities are unchecked. No measured shift was compared for Pm. Measured with Ti alone, in other stacks: about +0.25 V for 1 nm of its oxide (Maeng et al., Applied Physics Letters 96, 082905, 2010).", "limits": "There is no silicon channel, gate metal or fixed charge, and the layer was put at the interface by hand. The potentials have no explicit long-range electrostatics. PET-MAD's energies favour large dipoles more than r²SCAN's do, so it probably exaggerates differences between layers. The slab's free faces can set its gap. The melt's height is fixed by an assumed volume for each oxide, which the added thickness mostly repeats.", "note": "This is one small glass. Its step scatters from glass to glass by 0.6 to 1.2 V, depending on the layer, so only the mean of many is a prediction. A state's shares are as our DFT code divides it among the atoms, and another division would give other shares.", "caution": "Some of these results are doubtful; see the notes after them.", "zero_of_the_shifts": "The blank only adds HfO₂ to HfO₂, which should shift nothing, yet its vacuum step lies 0.26 ± 0.05 V from that of the stack with no layer, for an unknown cause. So the zero of these shifts is unsure by about that much, and those from the blank were mostly more negative than the measured ones. This layer's mean shift is negative from the blank and positive from the stack with no layer, so the calculation doesn't show which way it moves a threshold.", "threshold_shift_of_all_cells_V": {"mean": -0.133, "standard_error": 0.073, "cells": 127, "mean_from_the_stack_with_no_layer": 0.135}, "r2SCAN": {"vacuum_step_hafnia_less_silica_eV": -1.183, "slab_gap_eV": 2.874, "highest_filled_state_shares": {"O": 0.95, "Si": 0.0, "Hf": 0.04, "Ti": 0.0, "Pm": 0.0}, "lowest_empty_state_shares": {"O": 0.21, "Si": 0.01, "Hf": 0.02, "Ti": 0.76, "Pm": 0.0}, "threshold_shift_V": 0.217, "largest_force_left_eV_per_angstrom": 0.052, "dopants": {"Pm": {"effective_coordination_number": 5.62, "oxygen_bond_angstrom": 2.391, "share_of_its_oxygens_on_Si": 0.09, "share_of_its_oxygens_on_Hf": 0.91}, "Ti": {"effective_coordination_number": 4.08, "oxygen_bond_angstrom": 1.858, "share_of_its_oxygens_on_Si": 0.48, "share_of_its_oxygens_on_Hf": 0.52}}, "Si_O_Si_bridges": 40, "oxygens_on_one_Si": 17, "O_O_bonds": 0}, "HSE06_on_that_structure": {"vacuum_step_hafnia_less_silica_eV": -1.242, "slab_gap_eV": 4.196}, "structure_from_the_learned_potentials": {"cell_angstrom": [10.5, 10.5, 29.0], "elements": "O Si Si Si O O O Si O O O O O O O Si O O Si Si O O Si O O Si O O Si O Si O Si O Si O O O Si O O O O O Si Si O O O Si O O O O Si O O Si O O O O O Si O Si O Si Si Si O O O O Hf O O O Hf Hf O Hf O Hf Hf O O Hf O O O O Hf O O O O Hf Hf O O O Hf O O Hf O O O O Hf O Hf Hf O O Hf Hf Hf O O O O O O O O O Hf O O Hf Hf Hf Hf O O O O Hf O O O O Ti Ti O O O O O O O O Pm O O O O O O Ti Ti Pm Ti O Ti", "tags": "00010101100101010011101101110001011110000001000010010101011110101100010112121211111222221212111212222222112122211212121121221211112122121122211111111111111111111111111", "positions_angstrom": [[7.743, 0.365, 5.585], [9.655, 6.299, 8.204], [7.18, 1.645, 6.46], [8.877, 6.628, 11.222], [1.966, 5.513, 5.788], [2.849, 3.883, 9.775], [10.245, 7.582, 7.419], [1.895, 8.926, 10.226], [3.407, 8.786, 10.922], [6.762, 8.245, 5.391], [7.498, 1.3, 8.039], [1.0, 10.143, 10.797], [8.402, 5.485, 7.554], [0.794, 5.802, 17.872], [0.429, 5.288, 8.126], [3.38, 0.406, 17.035], [3.124, 0.401, 6.812], [3.268, 7.054, 7.55], [1.383, 6.357, 11.819], [2.274, 3.528, 11.254], [8.042, 7.925, 11.84], [9.973, 4.476, 5.834], [4.156, 7.258, 11.015], [10.184, 2.949, 15.34], [5.882, 6.712, 7.378], [9.134, 9.844, 13.893], [3.14, 6.212, 11.593], [8.462, 0.135, 12.649], [1.796, 0.036, 7.682], [5.55, 1.588, 6.261], [4.544, 6.226, 8.136], [1.294, 7.477, 10.522], [3.195, 3.532, 8.228], [9.142, 6.784, 9.641], [7.126, 4.972, 12.834], [9.948, 0.229, 15.045], [6.806, 6.342, 13.705], [1.057, 1.199, 8.576], [6.973, 10.341, 8.587], [4.412, 6.795, 5.252], [4.245, 4.676, 7.754], [9.366, 8.758, 5.4], [4.045, 2.17, 8.337], [1.428, 7.709, 15.782], [7.913, 9.271, 5.98], [8.308, 4.665, 6.156], [7.144, 5.593, 5.353], [2.264, 9.379, 8.727], [8.111, 4.123, 13.803], [2.872, 6.86, 5.972], [5.365, 10.351, 8.229], [4.796, 6.688, 9.663], [7.734, 9.245, 7.629], [5.261, 7.892, 12.032], [6.051, 6.814, 5.766], [1.38, 2.188, 11.061], [7.751, 3.126, 6.13], [8.115, 0.811, 11.197], [7.354, 10.262, 10.16], [10.204, 6.438, 12.05], [7.861, 5.373, 11.454], [1.903, 3.441, 7.216], [5.723, 4.262, 12.518], [0.908, 4.65, 6.693], [1.297, 4.692, 11.764], [1.635, 6.383, 14.801], [0.64, 10.018, 6.711], [0.274, 8.526, 6.22], [4.538, 0.976, 7.379], [0.59, 1.108, 10.181], [1.712, 7.989, 5.582], [7.041, 1.976, 11.57], [5.379, 7.663, 15.87], [2.222, 5.799, 21.927], [7.379, 4.273, 18.298], [10.195, 2.304, 21.72], [4.566, 0.772, 11.822], [2.223, 9.3, 21.93], [5.19, 9.284, 19.551], [4.782, 5.858, 19.59], [3.661, 6.026, 17.757], [9.994, 6.955, 16.903], [8.929, 1.096, 18.554], [3.688, 9.298, 23.327], [6.353, 0.555, 22.226], [7.468, 2.306, 21.928], [4.94, 5.804, 21.743], [6.353, 7.553, 22.226], [0.991, 3.964, 20.049], [4.983, 0.552, 23.7], [2.052, 0.264, 16.157], [7.799, 4.055, 23.744], [10.402, 5.731, 19.661], [7.443, 0.752, 15.923], [6.302, 4.302, 20.066], [7.465, 9.305, 21.931], [1.704, 6.99, 13.338], [3.688, 2.298, 23.328], [8.945, 2.303, 23.308], [10.238, 7.554, 23.675], [7.797, 0.556, 23.743], [10.194, 5.803, 21.72], [3.687, 5.798, 23.325], [4.94, 9.304, 21.744], [0.94, 7.653, 20.077], [2.24, 9.286, 19.653], [2.54, 7.548, 23.744], [6.166, 0.558, 20.098], [2.54, 4.048, 23.743], [4.984, 7.55, 23.701], [1.109, 0.549, 22.208], [2.886, 2.896, 15.297], [6.093, 2.252, 16.07], [1.108, 4.048, 22.206], [6.097, 5.801, 17.934], [2.54, 0.548, 23.748], [4.671, 2.101, 19.626], [8.945, 5.802, 23.308], [10.296, 2.218, 19.553], [3.669, 7.845, 19.841], [10.239, 4.05, 23.676], [9.024, 6.86, 18.789], [10.236, 0.553, 23.676], [4.984, 4.052, 23.702], [6.209, 7.586, 20.125], [4.941, 2.305, 21.745], [3.635, 0.265, 20.088], [8.538, 5.553, 16.594], [9.403, 1.535, 16.561], [5.986, 2.652, 18.053], [2.223, 2.297, 21.93], [6.312, 9.468, 15.963], [1.108, 7.55, 22.206], [8.944, 9.303, 23.308], [1.315, 9.49, 14.795], [7.467, 5.804, 21.929], [3.428, 1.763, 17.94], [5.236, 4.273, 15.714], [7.798, 7.553, 23.742], [6.353, 4.054, 22.226], [10.194, 9.303, 21.72], [9.073, 4.038, 19.301], [0.874, 0.433, 20.021], [5.31, 2.258, 14.128], [6.828, 8.026, 13.152], [4.896, 6.044, 16.474], [10.4, 8.972, 13.469], [0.198, 5.651, 15.157], [7.963, 3.14, 16.531], [5.676, 9.534, 13.838], [9.794, 8.897, 17.29], [3.44, 3.24, 12.403], [2.84, 9.746, 13.598], [3.456, 9.541, 17.944], [8.727, 9.224, 19.233], [0.484, 2.362, 17.712], [3.811, 3.989, 19.485], [6.536, 9.283, 17.941], [9.488, 1.282, 10.448], [7.964, 8.884, 14.602], [3.015, 5.533, 15.1], [9.177, 4.373, 15.248], [5.391, 2.372, 12.325], [2.29, 3.907, 17.547], [4.303, 9.697, 12.594], [4.854, 0.464, 16.245], [3.86, 3.828, 14.33]]}, "structure_after_r2SCAN": {"cell_angstrom": [10.5, 10.5, 29.0], "elements": "O Si Si Si O O O Si O O O O O O O Si O O Si Si O O Si O O Si O O Si O Si O Si O Si O O O Si O O O O O Si Si O O O Si O O O O Si O O Si O O O O O Si O Si O Si Si Si O O O O Hf O O O Hf Hf O Hf O Hf Hf O O Hf O O O O Hf O O O O Hf Hf O O O Hf O O Hf O O O O Hf O Hf Hf O O Hf Hf Hf O O O O O O O O O Hf O O Hf Hf Hf Hf O O O O Hf O O O O Ti Ti O O O O O O O O Pm O O O O O O Ti Ti Pm Ti O Ti", "tags": "00010101100101010011101101110001011110000001000010010101011110101100010112121211111222221212111212222222112122211212121121221211112122121122211111111111111111111111111", "positions_angstrom": [[7.743, 0.365, 5.585], [9.655, 6.299, 8.204], [7.18, 1.645, 6.46], [8.84, 6.602, 11.164], [1.966, 5.513, 5.788], [2.801, 3.854, 9.759], [10.245, 7.582, 7.419], [1.86, 8.887, 10.198], [3.371, 8.705, 10.886], [6.762, 8.245, 5.391], [7.498, 1.3, 8.039], [0.973, 10.104, 10.776], [8.402, 5.485, 7.554], [0.945, 5.665, 17.591], [0.429, 5.288, 8.126], [3.483, 0.375, 16.825], [3.124, 0.401, 6.812], [3.268, 7.054, 7.55], [1.334, 6.315, 11.711], [2.22, 3.498, 11.231], [7.967, 7.867, 11.784], [9.973, 4.476, 5.834], [4.112, 7.18, 10.984], [10.278, 2.858, 15.003], [5.882, 6.712, 7.378], [9.18, 9.748, 13.76], [3.066, 6.1, 11.419], [8.506, 0.103, 12.572], [1.796, 0.036, 7.682], [5.55, 1.588, 6.261], [4.544, 6.226, 8.136], [1.236, 7.436, 10.421], [3.195, 3.532, 8.228], [9.121, 6.831, 9.604], [7.119, 4.854, 12.67], [10.042, 0.138, 14.87], [6.824, 6.183, 13.6], [1.057, 1.199, 8.576], [6.973, 10.341, 8.587], [4.412, 6.795, 5.252], [4.245, 4.676, 7.754], [9.366, 8.758, 5.4], [4.045, 2.17, 8.337], [1.537, 7.617, 15.631], [7.913, 9.271, 5.98], [8.308, 4.665, 6.156], [7.144, 5.593, 5.353], [2.264, 9.379, 8.727], [8.093, 3.951, 13.601], [2.872, 6.86, 5.972], [5.365, 10.351, 8.229], [4.837, 6.675, 9.652], [7.734, 9.245, 7.629], [5.169, 7.77, 12.067], [6.051, 6.814, 5.766], [1.352, 2.142, 11.065], [7.751, 3.126, 6.13], [8.128, 0.776, 11.144], [7.352, 10.215, 10.146], [10.163, 6.417, 11.998], [7.869, 5.307, 11.316], [1.903, 3.441, 7.216], [5.705, 4.198, 12.292], [0.908, 4.65, 6.693], [1.216, 4.646, 11.732], [1.725, 6.326, 14.607], [0.64, 10.018, 6.711], [0.274, 8.526, 6.22], [4.538, 0.976, 7.379], [0.579, 1.074, 10.164], [1.712, 7.989, 5.582], [7.059, 1.947, 11.48], [5.513, 7.629, 15.577], [2.491, 5.724, 21.635], [7.581, 4.243, 18.018], [10.464, 2.229, 21.429], [4.55, 0.73, 11.608], [2.492, 9.225, 21.638], [5.389, 9.216, 19.297], [4.984, 5.795, 19.315], [3.814, 5.907, 17.492], [10.113, 6.844, 16.658], [9.145, 0.929, 18.304], [3.958, 9.224, 23.036], [6.622, 0.481, 21.934], [7.737, 2.232, 21.636], [5.209, 5.73, 21.451], [6.622, 7.479, 21.934], [1.227, 3.872, 19.738], [5.252, 0.478, 23.408], [2.127, 0.176, 16.0], [8.068, 3.981, 23.452], [10.585, 5.618, 19.382], [7.555, 0.706, 15.664], [6.543, 4.268, 19.782], [7.734, 9.23, 21.639], [1.749, 7.019, 13.177], [3.957, 2.223, 23.036], [9.214, 2.229, 23.016], [10.506, 7.479, 23.383], [8.066, 0.482, 23.451], [10.463, 5.728, 21.428], [3.956, 5.724, 23.033], [5.209, 9.229, 21.452], [1.191, 7.549, 19.782], [2.429, 9.192, 19.384], [2.809, 7.473, 23.452], [6.418, 0.483, 19.801], [2.81, 3.974, 23.451], [5.253, 7.475, 23.409], [1.378, 0.474, 21.916], [2.965, 2.887, 15.31], [6.24, 2.223, 15.805], [1.377, 3.974, 21.914], [6.26, 5.761, 17.646], [2.809, 0.474, 23.456], [4.884, 2.011, 19.364], [9.214, 5.728, 23.016], [10.484, 2.092, 19.272], [3.923, 7.741, 19.564], [10.508, 3.976, 23.384], [9.195, 6.764, 18.559], [10.505, 0.479, 23.384], [5.253, 3.978, 23.41], [6.506, 7.562, 19.835], [5.21, 2.231, 21.453], [3.882, 0.169, 19.838], [8.656, 5.45, 16.346], [9.551, 1.491, 16.321], [6.142, 2.619, 17.779], [2.492, 2.223, 21.638], [6.394, 9.466, 15.741], [1.377, 7.475, 21.914], [9.213, 9.228, 23.016], [1.359, 9.396, 14.645], [7.736, 5.729, 21.637], [3.537, 1.705, 17.768], [5.371, 4.232, 15.459], [8.067, 7.478, 23.45], [6.622, 3.98, 21.934], [10.462, 9.229, 21.429], [9.266, 3.938, 19.037], [1.147, 0.376, 19.73], [5.323, 2.187, 13.93], [6.783, 7.903, 13.112], [5.049, 5.983, 16.207], [10.43, 8.86, 13.334], [0.287, 5.585, 14.897], [8.127, 3.071, 16.289], [5.76, 9.555, 13.64], [9.857, 8.775, 16.984], [3.393, 3.202, 12.355], [2.888, 9.736, 13.474], [3.633, 9.48, 17.694], [8.745, 9.081, 18.886], [0.615, 2.358, 17.431], [4.036, 3.924, 19.269], [6.73, 9.217, 17.684], [9.478, 1.256, 10.374], [8.012, 8.79, 14.467], [3.111, 5.49, 14.834], [9.279, 4.277, 14.96], [5.378, 2.319, 12.139], [2.464, 3.845, 17.506], [4.334, 9.678, 12.462], [4.95, 0.469, 16.03], [3.872, 3.758, 14.216]]}, "notes_on_the_results": {"known_limit": "Where our DFT code holds a lanthanide's 4f shell in the core, it uses pslibrary's PAW files with an added f projector. That projector was set by agreement with VASP, so a repeat in VASP isn't wholly independent. "}, "run_times": ["melt and quench of 2 cells with the learned potential PET-MAD, 64 runs (167 atoms): 2,032 to 8,424 s each on 4 vCPUs (AMD EPYC, Intel Xeon).", "r²SCAN relaxation in our DFT code, 128 runs (167 atoms): 123 to 1,285 s each on 16 vCPUs (AMD EPYC, Intel Xeon).", "HSE06 single point in our DFT code, 4 runs (167 atoms): 502 to 1,219 s each on 16 vCPUs (AMD EPYC, Intel Xeon)."]}